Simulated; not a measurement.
{"formula": "KAlSiO4", "space_group": "P6_3", "property": "Raman spectrum", "method": {"name": "harmonic modes at Γ, from force constants, Born charges and Raman tensors by perturbation theory in r²SCAN, with Placzek's formula for a powder's areas at 532 nm and 300 K, off resonance", "program": "The DFT code, with our own scripts for the modes, their symmetries and their areas", "known_error": "In our tests on 40 insulators, half of 110 measured Raman lines were met within 1.4%, and nine in ten within 7%; the line of largest area was the one that is measured strongest in 8 of 10 crystals (whose spectra we took from memory), and no efficiency was set against a measured one."}, "notes": ["Strongest means of largest area. Widths aren't calculated, and a narrow line may stand taller.", "Only a few kinds of bond are examined in naming a mode's motion, so it may also stretch others.", "Stability away from Γ wasn't calculated.", "The remaining notes are on the crystal's structure and ground state.", "The gap in r²SCAN is typically 20 to 30% too narrow, by our tests."], "values": {"lines_allowed_by_symmetry": 19, "strongest_line_cm-1": 345, "strongest_line_percent_of_area": 59, "strongest_line_efficiency_1e-9_per_cm_per_sr": 29, "total_efficiency_1e-9_per_cm_per_sr": 49, "lines": [{"frequency_cm-1": 58, "symmetry": "E2", "area_percent_of_strongest": "<1", "kinetic_energy_and_motion": "O 70%, Si 15%"}, {"frequency_cm-1": 71, "symmetry": "E1", "area_percent_of_strongest": 32, "kinetic_energy_and_motion": "O 99%"}, {"frequency_cm-1": 113, "symmetry": "A", "area_percent_of_strongest": "<1", "kinetic_energy_and_motion": "K 75%, O 15%"}, {"frequency_cm-1": 115, "symmetry": "E2", "area_percent_of_strongest": 7, "kinetic_energy_and_motion": "K 100%"}, {"frequency_cm-1": 133, "symmetry": "E1", "area_percent_of_strongest": "<1", "kinetic_energy_and_motion": "K 74%, O 16%"}, {"frequency_cm-1": 229, "symmetry": "E2", "area_percent_of_strongest": 6, "kinetic_energy_and_motion": "O 84%"}, {"frequency_cm-1": 314, "symmetry": "E2", "area_percent_of_strongest": 2, "kinetic_energy_and_motion": "O 86%"}, {"frequency_cm-1": 345, "symmetry": "A", "area_percent_of_strongest": 100, "kinetic_energy_and_motion": "O 94%"}, {"frequency_cm-1": 373, "symmetry": "E1", "area_percent_of_strongest": 2, "kinetic_energy_and_motion": "O 93%"}, {"frequency_cm-1": 431, "symmetry": "A", "area_percent_of_strongest": 3, "kinetic_energy_and_motion": "O 67%, Al 23%"}, {"frequency_cm-1": 446, "symmetry": "E1", "area_percent_of_strongest": 2, "kinetic_energy_and_motion": "O 55%, Al 27%, Si 18%"}, {"frequency_cm-1": 452, "symmetry": "E2", "area_percent_of_strongest": 1, "kinetic_energy_and_motion": "O 62%, Al 23%"}, {"frequency_cm-1": 648, "symmetry": "A", "area_percent_of_strongest": "<1", "kinetic_energy_and_motion": "Al 46%, Si 44%"}, {"frequency_cm-1": 689, "symmetry": "E1", "area_percent_of_strongest": "<1", "kinetic_energy_and_motion": "Al 40%, Si 33%, O 27%"}, {"frequency_cm-1": 691, "symmetry": "E2", "area_percent_of_strongest": "<1", "kinetic_energy_and_motion": "Al 40%, Si 32%, O 27%"}, {"frequency_cm-1": 969, "symmetry": "A", "area_percent_of_strongest": 5, "kinetic_energy_and_motion": "O 85%; stretches Si–O"}, {"frequency_cm-1": 986, "symmetry": "E2", "area_percent_of_strongest": 4, "kinetic_energy_and_motion": "O 70%, Si 26%; stretches Si–O"}, {"frequency_cm-1": 986, "symmetry": "E1", "area_percent_of_strongest": 1, "kinetic_energy_and_motion": "O 70%, Si 26%; stretches Si–O"}, {"frequency_cm-1": 1041, "symmetry": "A", "area_percent_of_strongest": 2, "kinetic_energy_and_motion": "O 88%; stretches Si–O"}], "optical_modes_by_where_symmetry_allows_them": {"Raman": "7E2", "Raman and infrared": "6A + 6E1", "neither Raman nor infrared": "7B"}, "mean_electronic_permittivity": 2.36}, "structure": {"cell": {"a": 5.147, "c": 8.777}, "sites": [["K", "2a", 0, 0, 0], ["Al", "2b", "1/3", "2/3", 0.1929], ["Si", "2b", "1/3", "2/3", 0.8108], ["O", "2b", "1/3", "2/3", 0.9951], ["O", "6c", 0.0149, 0.6239, 0.7527]], "relaxed_in": "r²SCAN", "starting_structure": "a calculated one from the Materials Project"}, "ground_state": {"method": "r²SCAN", "program": "dft", "energy_above_hull_meV_per_atom": 0, "magnetic_order": "none"}, "notes_on_the_results": {"notes": ["In the vibration at 345 cm⁻¹, with the largest move of an atom taken as 0.1 Å, the first-order changes of length include +0.01 to +0.02 Å for Si–O (1.62 Å long), +0.03 to +0.04 Å for Al–O (1.74 Å long) and −0.07 to 0.00 Å for K–O (2.93 to 2.97 Å long, and changing most at 2.97).", "For the three strongest lines, the sites with at least 15% of the kinetic energy are: O2 (93%) in the A line at 345 cm⁻¹; O2 (59%) and O1 (40%) in the E1 line at 71 cm⁻¹; K (100%) in the E2 line at 115 cm⁻¹. An element's sites are numbered in the structure's order.", "Polar modes are given at their transverse frequencies, with only the Raman area that is scattered within about 15 cm⁻¹ of those. Their longitudinal and oblique waves scatter at other frequencies, up to 1129 cm⁻¹, and are left out of the lines, the total and the shares."]}, "run_times": {"this_property": ["r²SCAN DFPT Γ-point phonons, permittivity and Born charges with their ground state (14 atoms, 75 k-points, further k-points of its own for the field's response): 18 s on 16 vCPUs (AMD EPYC).", "r²SCAN DFPT Raman tensors and χ⁽²⁾ with their ground state (14 atoms, 18 k-points, 48-point k-mesh for the density and further k-points of its own for the field's response): 21 s on 16 vCPUs (AMD EPYC).", "Together these used 10 vCPU-minutes."]}}